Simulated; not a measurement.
{"formula": "BaSc2F8", "space_group": "C2/m", "property": "Seebeck coefficient against doping and temperature", "of": {"carriers": "electrons"}, "method": {"name": "Boltzmann equation at a constant relaxation time, on r²SCAN's bands with spin–orbit coupling", "program": "The DFT code and BoltzTraP2 26.3.1", "known_error": "In our only tests with gaps over 1 eV in r²SCAN, on three oxides and TiCoSb, whose gaps reach 2.2 eV, it fell short of all 14 measured coefficients, typically by a third."}, "notes": ["BoltzTraP2 interpolated the bands from 136 k-points that symmetry leaves distinct, and misses further points near the edges by about 1 meV.", "Each mass is that of one parabolic band with as many electrons and the same conductivity or Seebeck coefficient.", "While one sign of carrier conducts, the coefficient depends on how the relaxation time changes with energy, and not on its length. The second set of values has scattering in proportion to the density of states, which in doped crystals missed measurements by more, nearly always falling short, and sometimes had the wrong sign.", "Doping only moves the Fermi level in the static crystal's bands, which is crude at 10²¹ per cm³. Phonon drag and polarons are left out, and whether the crystal can be so doped or so heated isn't calculated.", "The remaining notes are on the crystal's structure and ground state.", "The gap of a halide in r²SCAN is typically 25 to 35% too narrow, by our tests."], "caution": "Some of these results are doubtful; see the notes after them.", "structure": {"cell": {"a": 6.61, "b": 10.093, "c": 4.097, "beta": 98.14}, "sites": [["Ba", "2a", 0, 0, 0], ["Sc", "4h", 0, 0.3265, 0.5], ["F", "4g", 0, 0.2697, 0], ["F", "4i", 0.4043, 0, 0.2348], ["F", "8j", 0.1893, 0.1429, 0.5566]], "relaxed_in": "r²SCAN", "starting_structure": "a calculated one from the Alexandria database"}, "values": {"net_doping_per_cm3": [1e+18, 1e+19, 1e+20, 1e+21], "seebeck_coefficient_microvolt_per_K": {"300 K": [-763, -564, -366, -167], "600 K": [-819, -621, -422, -224], "900 K": [-850, -651, -453, -254]}, "seebeck_coefficient_with_scattering_by_density_of_states_microvolt_per_K": {"300 K": [-757, -559, -360, -165], "600 K": [-808, -610, -411, -212], "900 K": [-835, -637, -438, -239]}, "seebeck_coefficient_by_axis_microvolt_per_K": {"best conducting": {"300 K": [-765, -567, -368, -170], "600 K": [-822, -624, -426, -227], "900 K": [-852, -653, -455, -256]}, "second": {"300 K": [-751, -552, -354, -151], "600 K": [-804, -605, -407, -209], "900 K": [-840, -642, -443, -246]}, "third": {"300 K": [-776, -578, -379, -173], "600 K": [-815, -617, -418, -217], "900 K": [-847, -648, -450, -252]}}, "conductivity_over_relaxation_time_1e18_per_ohm_m_s": {"300 K": [0.0046, 0.046, 0.46, 4.4], "600 K": [0.004, 0.04, 0.4, 3.9], "900 K": [0.0035, 0.035, 0.35, 3.4]}, "conductivity_over_relaxation_time_by_axis_1e18_per_ohm_m_s": {"best conducting": {"300 K": [0.011, 0.11, 1.1, 11], "600 K": [0.0098, 0.098, 0.98, 9.6], "900 K": [0.0087, 0.087, 0.87, 8.5]}, "second": {"300 K": [0.0026, 0.026, 0.26, 2.4], "600 K": [0.002, 0.02, 0.2, 1.9], "900 K": [0.0017, 0.017, 0.16, 1.6]}, "third": {"300 K": [0.00024, 0.0024, 0.025, 0.25], "600 K": [0.00022, 0.0022, 0.022, 0.21], "900 K": [0.00019, 0.0019, 0.019, 0.18]}}, "fermi_level_above_the_conduction_band_bottom_eV": {"300 K": [-0.18, -0.12, -0.06, 0.01], "600 K": [-0.4, -0.28, -0.16, -0.03], "900 K": [-0.63, -0.45, -0.27, -0.08]}, "conductivity_mass_in_electron_masses": {"300 K": [6.1, 6.1, 6.1, 6.3], "600 K": [7.0, 7.0, 7.0, 7.2], "900 K": [8.0, 8.0, 8.0, 8.2]}, "seebeck_mass_in_electron_masses": {"300 K": [8.0, 8.0, 8.0, 7.2], "600 K": [6.2, 6.2, 6.2, 5.9], "900 K": [5.3, 5.3, 5.2, 5.1]}, "highest_power_factor_over_relaxation_time_1e10_W_per_m_K2_s": {"300 K": 12, "600 K": 20, "900 K": 22}, "doping_at_that_power_factor_per_cm3": {"300 K": 9e+20, "600 K": 1e+21, "900 K": 1e+21}, "seebeck_coefficient_at_that_power_factor_microvolt_per_K": {"300 K": -177, "600 K": -224, "900 K": -254}, "gap_of_these_bands_eV": 6.2}, "ground_state": {"method": "r²SCAN", "program": "dft", "energy_above_hull_meV_per_atom": 16, "magnetic_order": "none"}, "notes_on_the_results": {"notes": ["The electrons are so heavy that they may hop rather than move in bands, which the calculation assumes.", "The bands have a gap of 6.20 eV, against a gap of 6.20 eV without spin–orbit coupling.", "Within 0.3 eV of their bottom, the conduction bands have minima at Γ (one valley) and at the zone-boundary point k = (0.5, 0.5, 0) (one valley, 0.13 eV higher). Here k is in the reciprocal axes of the conventional cell. Valleys with a barrier of under 15 meV between them count as one.", "The values without an axis are for grains of all orientations side by side. In so low a symmetry the axes are the conductivity's principal ones, which are found anew at each doping and temperature. It can conduct under 5% as well along the third as it does at best, so the coefficient there is of little use.", "The highest power factor is sought among the dopings of 10¹⁷ to 10²¹ per cm³ that give the coefficient the carriers' own sign, and leave the Fermi level within 0.5 eV of the gap. At 600 and 900 K it is still rising at one of those limits."]}, "run_times": {"this_property": ["r²SCAN+SOC single point with band energies, 2 runs (11 atoms, 80 k-points): 15 s (bands at 79 k-points) and 16 s (bands at 89 k-points) on 16 vCPUs (AMD EPYC).", "BoltzTraP2, band interpolation and Boltzmann transport (11 atoms, 16 bands, 136 irreducible k-points): 7 s on 4 vCPUs (Intel Xeon).", "BoltzTraP2, band interpolation and search for valleys (11 atoms, 16 bands, 136 irreducible k-points): 2 s on 4 vCPUs (Intel Xeon).", "Together these used 8.9 vCPU-minutes."]}}